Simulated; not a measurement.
{"formula": "CsPbBr3", "space_group": "Pnma", "property": "cell", "units": {"volume": "Å³ per atom", "a": "Å", "b": "Å", "c": "Å"}, "notes": ["The measured volume is a single paper's, mostly at room temperature, and other papers' can differ from it by 1 or 2%.", "A calculated cell leaves out zero-point and thermal expansion, unless its method names them.", "The starting structure is a measured one from the Crystallography Open Database, with 20 atoms in the primitive cell.", "A method without structure_from relaxed the crystal itself. Its time sums all of its runs on this crystal, with any search of magnetic orders. A method with structure_from starts from that ground state, whose runs its time leaves out, and so does one with relaxed_again_from, which then relaxes the crystal by its own method. Runs on elements and free atoms, which many crystals share, are mostly left out too. Machines differ, so like runs' times can differ severalfold. K-points are counted before symmetry."], "caution": "Some of these results are doubtful; see the notes after them.", "calculated": {"the local density approximation": [{"method": "LDA", "program": "our DFT code", "caution": "Some of these results are doubtful; see the notes after them.", "values": {"volume": 36.48, "a": 8.365, "b": 11.484, "c": 7.595}, "vCPU_hours": 0.37, "longest_run": "Our DFT code, LDA relaxation (20 atoms, 18 k-points, 10 steps): 78 s on 4 vCPUs (AMD EPYC)"}], "GGAs": [{"method": "AM05", "program": "VASP 6.6.1", "values": {"volume": 40.6, "a": 8.436, "b": 11.767, "c": 8.181}}, {"method": "BLYP", "program": "our DFT code", "values": {"volume": 44.76, "a": 8.704, "b": 12.128, "c": 8.481}, "vCPU_hours": 0.49, "longest_run": "Our DFT code, BLYP relaxation (20 atoms, 18 k-points, 11 steps): 88 s on 4 vCPUs (AMD EPYC)"}, {"method": "PBE", "program": "VASP 6.6.1", "values": {"volume": 41.91, "a": 8.53, "b": 11.894, "c": 8.262}}, {"method": "PBE", "program": "our DFT code", "values": {"volume": 41.92, "a": 8.528, "b": 11.889, "c": 8.269}, "vCPU_hours": 0.94, "longest_run": "Our DFT code, PBE relaxation (20 atoms, 18 k-points, 9 steps): 2.5 min on 4 vCPUs (Intel Xeon)"}, {"method": "PBEsol", "program": "our DFT code", "values": {"volume": 38.97, "a": 8.388, "b": 11.628, "c": 7.991}, "vCPU_hours": 0.34, "longest_run": "Our DFT code, PBEsol relaxation (20 atoms, 18 k-points, 8 steps): 66 s on 4 vCPUs (AMD EPYC)"}, {"method": "PBEsol", "program": "VASP 6.6.1", "values": {"volume": 38.97, "a": 8.394, "b": 11.648, "c": 7.971}}, {"method": "revPBE", "program": "our DFT code", "values": {"volume": 44.5, "a": 8.638, "b": 12.127, "c": 8.497}, "vCPU_hours": 0.56, "longest_run": "Our DFT code, revPBE relaxation (20 atoms, 18 k-points, 10 steps): 82 s on 4 vCPUs (AMD EPYC)"}, {"method": "RPBE", "program": "our DFT code", "values": {"volume": 45.17, "a": 8.67, "b": 12.192, "c": 8.547}, "vCPU_hours": 0.62, "longest_run": "Our DFT code, RPBE relaxation (20 atoms, 18 k-points, 9 steps): 2.2 min on 4 vCPUs (Intel Xeon)"}], "GGAs with dispersion forces": [{"method": "BEEF-vdW", "program": "VASP 6.6.1", "values": {"volume": 43.2, "a": 8.589, "b": 12.052, "c": 8.346}}, {"method": "optB86b-vdW", "program": "VASP 6.6.1", "caution": "Some of these results are doubtful; see the notes after them.", "values": {"volume": 39.27, "a": 8.501, "b": 11.776, "c": 7.847}}, {"method": "optB88-vdW", "program": "VASP 6.6.1", "caution": "Some of these results are doubtful; see the notes after them.", "values": {"volume": 39.66, "a": 8.544, "b": 11.813, "c": 7.859}}, {"method": "PBE+D3", "program": "our DFT code", "values": {"volume": 39.98, "a": 8.411, "b": 11.758, "c": 8.084}, "vCPU_hours": 0.91, "longest_run": "Our DFT code, PBE+D3 relaxation (20 atoms, 18 k-points, 9 steps): 5.3 min on 4 vCPUs (Intel Xeon)"}, {"method": "rev-vdW-DF2", "program": "VASP 6.6.1", "caution": "Some of these results are doubtful; see the notes after them.", "values": {"volume": 39.57, "a": 8.51, "b": 11.783, "c": 7.893}}, {"method": "revPBE+D3", "program": "our DFT code", "values": {"volume": 40.78, "a": 8.368, "b": 11.86, "c": 8.218}, "vCPU_hours": 0.36, "longest_run": "Our DFT code, revPBE+D3 relaxation (20 atoms, 18 k-points, 9 steps): 83 s on 4 vCPUs (AMD EPYC)"}, {"method": "rVV10", "program": "VASP 6.6.1", "caution": "Some of these results are doubtful; see the notes after them.", "values": {"volume": 39.8, "a": 8.614, "b": 11.844, "c": 7.803}}, {"method": "vdW-DF-cx", "program": "VASP 6.6.1", "values": {"volume": 39.26, "a": 8.425, "b": 11.735, "c": 7.941}}, {"method": "vdW-DF2", "program": "VASP 6.6.1", "caution": "Some of these results are doubtful; see the notes after them.", "values": {"volume": 43.19, "a": 8.742, "b": 12.06, "c": 8.193}}, {"method": "vdW-DF3-opt2", "program": "VASP 6.6.1", "caution": "Some of these results are doubtful; see the notes after them.", "values": {"volume": 38.99, "a": 8.518, "b": 11.757, "c": 7.785}}], "meta-GGAs": [{"method": "LAK", "program": "VASP 6.6.1", "caution": "Some of these results are doubtful; see the notes after them.", "values": {"volume": 41.26, "a": 8.625, "b": 11.884, "c": 8.05}}, {"method": "MS2", "program": "VASP 6.6.1", "values": {"volume": 40.22, "a": 8.428, "b": 11.765, "c": 8.112}}, {"method": "revTPSS", "program": "VASP 6.6.1", "values": {"volume": 41.07, "a": 8.504, "b": 11.83, "c": 8.164}}, {"method": "r²SCAN", "program": "our DFT code", "values": {"volume": 40.55, "a": 8.454, "b": 11.804, "c": 8.128}, "vCPU_hours": 0.61, "longest_run": "Our DFT code, r²SCAN relaxation (20 atoms, 8 k-points, 7 steps): 66 s on 4 vCPUs (AMD EPYC)"}, {"method": "r²SCAN", "program": "VASP 6.6.1", "values": {"volume": 40.55, "a": 8.457, "b": 11.81, "c": 8.12}}, {"method": "r²SCAN", "program": "ABINIT 10.8.3", "values": {"volume": 40.65, "a": 8.462, "b": 11.821, "c": 8.127}}, {"method": "r²SCAN+D3", "program": "our DFT code", "values": {"volume": 39.62, "a": 8.429, "b": 11.745, "c": 8.004}, "vCPU_hours": 0.7, "longest_run": "Our DFT code, r²SCAN+D3 relaxation (20 atoms, 8 k-points, 7 steps): 1.7 min on 4 vCPUs (Intel Xeon)"}, {"method": "r²SCAN+D4", "program": "our DFT code", "values": {"volume": 39.93, "a": 8.436, "b": 11.762, "c": 8.049}, "vCPU_hours": 0.69, "longest_run": "Our DFT code, r²SCAN+D4 single point (20 atoms, 18 k-points, spin-polarised): 1.8 min on 4 vCPUs (Intel Xeon)"}, {"method": "r²SCAN+rVV10", "program": "our DFT code", "values": {"volume": 39.14, "a": 8.434, "b": 11.736, "c": 7.909}, "vCPU_hours": 1.2, "longest_run": "Our DFT code, r²SCAN+rVV10 relaxation (20 atoms, 18 k-points, 9 steps): 72 s on 16 vCPUs (AMD EPYC)"}, {"method": "r²SCAN-L", "program": "VASP 6.6.1", "values": {"volume": 40.24, "a": 8.494, "b": 11.79, "c": 8.036}}, {"method": "SCAN", "program": "VASP 6.6.1", "values": {"volume": 40.01, "a": 8.423, "b": 11.766, "c": 8.076}}], "hybrid functionals": [{"method": "B3LYP", "program": "our DFT code", "values": {"volume": 43.35, "a": 8.621, "b": 11.997, "c": 8.382}, "vCPU_hours": 7.2, "longest_run": "Our DFT code, B3LYP relaxation (20 atoms, 8 k-points, 6 steps): 20 min on 16 vCPUs (Intel Xeon)"}, {"method": "HSE06", "program": "our DFT code", "notes": ["If this is a halide perovskite, that gap is far too narrow: in our tests by 0.5 eV with germanium, and in static cubic cells by 1.1 to 2.1 with tin and 1.5 with lead."], "values": {"volume": 41.19, "a": 8.482, "b": 11.825, "c": 8.214}, "vCPU_hours": 6.7, "longest_run": "Our DFT code, HSE06 relaxation (20 atoms, 8 k-points, 7 steps): 20 min on 16 vCPUs (AMD EPYC)"}, {"method": "HSE06", "program": "VASP 6.6.1", "values": {"volume": 41.12, "a": 8.486, "b": 11.834, "c": 8.189}}, {"method": "HSE06+D3", "program": "our DFT code", "values": {"volume": 38.56, "a": 8.362, "b": 11.672, "c": 7.901}, "vCPU_hours": 4.8, "longest_run": "Our DFT code, HSE06+D3 relaxation (20 atoms, 8 k-points, 5 steps): 11 min on 16 vCPUs (Intel Xeon)"}, {"method": "HSEsol", "program": "our DFT code", "values": {"volume": 39.09, "a": 8.385, "b": 11.639, "c": 8.011}, "vCPU_hours": 4.2, "longest_run": "Our DFT code, HSEsol relaxation (20 atoms, 8 k-points, 7 steps): 11 min on 16 vCPUs (AMD EPYC)"}, {"method": "PBE0", "program": "our DFT code", "values": {"volume": 41.14, "a": 8.486, "b": 11.831, "c": 8.196}, "vCPU_hours": 3.7, "longest_run": "Our DFT code, PBE0 relaxation (20 atoms, 8 k-points, 6 steps): 8.3 min on 16 vCPUs (AMD EPYC)"}, {"method": "r²SCAN0", "program": "our DFT code", "values": {"volume": 40.32, "a": 8.439, "b": 11.78, "c": 8.113}, "vCPU_hours": 2.7, "longest_run": "Our DFT code, r²SCAN0 relaxation (20 atoms, 8 k-points, 4 steps): 6.6 min on 16 vCPUs (AMD EPYC)"}, {"method": "r²SCANh", "program": "our DFT code", "values": {"volume": 40.55, "a": 8.454, "b": 11.804, "c": 8.128}, "vCPU_hours": 1.8, "longest_run": "Our DFT code, r²SCANh relaxation (20 atoms, 8 k-points, 2 steps): 3.0 min on 16 vCPUs (AMD EPYC)"}]}, "without_a_value": [{"methods": ["OFR2 in VASP"], "why": "Our set-up doesn't run it."}], "notes_on_the_results": {"notes_on_several_methods": [{"methods": ["LDA", "optB86b-vdW", "optB88-vdW", "rev-vdW-DF2", "rVV10", "vdW-DF2", "vdW-DF3-opt2", "LAK"], "note": "Its relaxation moved far from the starting structure, so its bonding may differ from the real crystal's."}]}}